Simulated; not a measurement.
{"formula": "Cu3NbTe4", "space_group": "P-43m", "property": "self-trapping of a carrier as a small polaron", "of": {"carrier": "electron"}, "method": {"name": "r²SCAN+rVV10 supercell at one k-point, searched from several distortions in PBEsol, with the carrier's self-interaction avoided by taking its energy from an orbital of the distorted, neutral cell and its forces from a run with a twentieth of it", "program": "VASP 6.6.1, with our DFT code for the permittivities", "known_error": "In 34 cases in oxides and halides, of which only three were free holes, it agreed with measurement on whether a carrier traps itself."}, "notes": ["A starting distortion around a single atom was calculated for Nb and Cu, and for no other element.", "The values leave out spin–orbit coupling.", "The remaining notes are on the crystal's structure and ground state.", "r²SCAN+rVV10 puts Cu's and Ag's filled d levels too high, so such a compound's gap is typically 0.6 to 1.1 eV too narrow, and can close."], "values": {"trapping_energy_eV": 0.0}, "structure": {"cell": {"a": 5.906}, "sites": [["Cu", "3c", 0, 0.5, 0.5], ["Nb", "1b", 0.5, 0.5, 0.5], ["Te", "4e", 0.2408, 0.2408, 0.2408]], "relaxed_in": "r²SCAN+rVV10", "starting_structure": "a calculated one from the Materials Project"}, "ground_state": {"method": "r²SCAN+rVV10", "program": "our DFT code", "energy_above_hull_meV_per_atom": 0, "magnetic_order": "none"}, "notes_on_the_results": {"notes": ["The supercell has 48 atoms, and its images lie 10.2 Å apart. In that cell, at one mean-value k-point, away from Γ, VASP relaxed two starting distortions with PBEsol, in which none bound the electron, and then the likeliest of them with r²SCAN+rVV10. In r²SCAN+rVV10, at that k-point, the undistorted cell's lowest empty orbital is 58% on Nb, 23% on Cu and 19% on Te, counting only what lies within spheres about the atoms, which would miss much of it if it is s-like.", "No self-trapped electron was found. From the likeliest starting structure it spread too far to count as localised in both functionals, even when the forces that it exerts on the atoms were artificially increased. So the trapping energy is given as 0. A large polaron, wider than the cell, isn't ruled out."]}, "run_times": {"this_property": ["Our DFT code, r²SCAN single point, 2 runs (8 atoms): 13 s (256 k-points) and 15 s (54 k-points) on 4 vCPUs.", "Our DFT code, r²SCAN single point with band energies, 2 runs (8 atoms, 54 k-points): 7 s (bands at 19 k-points) and 8 s (bands at 13 k-points) on 4 vCPUs (Intel Xeon).", "Our DFT code, r²SCAN DFPT Γ-point phonons, permittivity and Born charges with their ground state (8 atoms, 5×5×5 k-mesh, further k-points of its own for the field's response): 90 s on 16 vCPUs (AMD EPYC)."]}}